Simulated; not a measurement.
{"material": "amorphous Hf₉₅Ge₅ oxide", "nominal_atomic_percent": {"Ge": 1.67, "Hf": 31.67, "O": 66.67}, "how_its_cells_were_made": "The learned potential PET-MAD-S 1.6 cooled 6 melts of about 99 atoms (starting temperature 4200 to 4500 K) at 92 to 99 K/ps, with its pressure corrected to DFT's, to 45% of their starting temperature, and then to 300 K in a few ps. VASP, in r²SCAN+rVV10 without spin, then relaxed each glass's atoms and volume at 0 K. Springs kept the hot anions from pairing. So fast a quench leaves more disorder than a real glass has, and the composition may really crystallise or unmix.", "cell": "Number 3 of 6. One cell's values scatter about the glass's.", "atoms_in_the_cell": {"Ge": 2, "Hf": 31, "O": 66}, "structure": {"method": "A learned potential's quench, last relaxed in r²SCAN+rVV10 by our DFT code.", "cubic_cell_side_angstrom": 10.524, "positions_angstrom": {"Ge": [[1.7, 8.04, 9.93], [4.18, 3.14, 9.24]], "Hf": [[6.21, 8.35, 0.63], [9.95, 2.03, 5.93], [8.13, 4.95, 6.08], [6.8, 5.27, 9.17], [0.63, 3.91, 3.57], [1.36, 1.54, 9.62], [9.4, 10.08, 9.07], [8.07, 2.82, 3.29], [7.5, 2.19, 8.05], [6.41, 1.09, 0.94], [5.91, 7.95, 6.09], [1.53, 9.32, 6.73], [0.79, 7.67, 2.72], [2.2, 6.41, 5.29], [4.3, 2.5, 3.17], [3.37, 10.15, 0.85], [9.02, 2.56, 0.35], [4.7, 4.36, 6.32], [3.94, 6.95, 8.58], [1.4, 4.84, 0.36], [5.75, 5.57, 3.31], [0.74, 4.36, 7.58], [9.04, 8.38, 5.35], [1.18, 0.75, 3.03], [8.67, 5.98, 1.74], [3.99, 8.7, 3.72], [4.66, 0.04, 8.35], [6.77, 0.39, 5.23], [9.6, 6.86, 8.53], [8.66, 9.65, 2.18], [2.58, 1.91, 6.05]], "O": [[6.61, 3.98, 7.38], [1.06, 3.49, 5.61], [2.63, 7.28, 3.38], [0.88, 10.33, 8.49], [5.12, 6.28, 7.01], [8.36, 6.14, 10.29], [6.26, 1.7, 3.51], [6.67, 9.87, 2.08], [3.32, 8.86, 9.67], [6.12, 0.91, 7.17], [4.74, 4.82, 9.13], [9.27, 3.49, 7.25], [0.39, 5.55, 9.15], [0.95, 0.57, 5.54], [5.57, 2.13, 9.49], [10.14, 0.83, 10.39], [1.78, 8.65, 1.1], [5.39, 7.32, 4.23], [3.74, 5.23, 4.75], [10.14, 5.88, 6.73], [4.74, 4.18, 2.38], [0.24, 3.28, 10.07], [9.71, 8.61, 7.35], [0.58, 8.25, 5.11], [7.97, 3.63, 9.5], [7.8, 1.04, 9.75], [5.2, 9.72, 5.03], [6.32, 4.61, 5.03], [7.41, 9.23, 6.37], [3.27, 0.88, 9.59], [8.38, 9.97, 4.24], [2.57, 6.41, 10.18], [9.21, 4.06, 4.65], [5.68, 7.03, 9.72], [3.82, 2.84, 7.53], [4.49, 1.28, 1.56], [8.59, 1.14, 1.93], [6.71, 6.81, 1.85], [7.78, 6.86, 5.33], [9.06, 0.88, 7.48], [9.13, 7.64, 2.92], [3.13, 0.15, 6.91], [1.19, 2.32, 7.66], [2.32, 2.28, 3.85], [7.55, 4.79, 2.92], [5.45, 10.09, 10.25], [7.79, 6.28, 7.8], [10.16, 1.99, 3.76], [8.18, 9.05, 0.19], [3.1, 8.18, 5.72], [0.1, 9.64, 2.75], [2.57, 5.31, 7.11], [2.63, 3.38, 9.97], [4.48, 8.62, 1.74], [1.9, 7.76, 8.03], [10.44, 8.25, 9.81], [1.9, 4.11, 2.09], [2.91, 10.27, 3.16], [9.61, 3.87, 1.93], [1.76, 1.02, 1.17], [0.7, 5.85, 4.03], [7.96, 2.05, 5.41], [4.96, 8.68, 7.75], [4.38, 2.55, 5.22], [7.16, 2.92, 1.29], [0.22, 6.27, 1.36]]}}, "density": {"method": "The volume that VASP's r²SCAN+rVV10 gave after the learned potential's quench.", "known_error": "It was 4% from the measured density (root mean square) in 45 oxide glasses and dense films.", "g_per_cm3": 9.59}, "thermal_conductivity": {"method": "Calculated by the harmonic theory of Allen and Feldman, in r²SCAN+rVV10 without spin, by our plane-wave PAW DFT code. That relaxed the cell's atoms again at its volume, to 0.003 eV/Å, and found its force constants by perturbation theory, at 500 eV and Γ. They were interpolated to 4×4×4 wavevectors, with the long-ranged forces of the Born charges. A mode's diffusivity sums its couplings to the others by the heat flux, and we gave that sum's delta function a Gaussian's standard deviation of 1.2 meV, which is four spacings of the lower half of the modes. The modes have Bose–Einstein statistics, and the structure is frozen at every temperature. Anharmonicity, the long free paths of sound waves, any electrons' heat and a film's interfaces are left out.", "known_error": "It usually reads low, and it failed its check on films. For about 55 bulk oxide glasses at room temperature, it gave a median 0.8 of the measured value, and 0.65 to 1.1 for eight in ten. About a quarter of those were measured as diffusivities, which we multiplied by our own heat capacities. For 19 oxide and nitride films the median was 0.8 too, but that range was 0.5 to 1.6, and it predicted the changes between one laboratory's films no better than assuming none. In–Zn and In–Ga–Zn oxides read 0.45 to 0.75, and no oxide of Hf or Zr could be checked. Other temperatures are nearly unchecked, and the cold values can be much lower still, as Si₃N₄'s was at 100 K.", "at_300_k_w_per_m_k": 0.869, "along_x_y_and_z_at_300_k_w_per_m_k": [0.866, 0.902, 0.84], "by_temperature_w_per_m_k": {"100 K": 0.42, "150 K": 0.585, "200 K": 0.711, "250 K": 0.803, "300 K": 0.869, "400 K": 0.953, "500 K": 1.0, "600 K": 1.03}}, "dielectric_response": {"method": "Perturbation theory in r²SCAN+rVV10 by our DFT code, on a shifted 2×2×2 mesh, with the ions' part from the harmonic modes at Γ. One soft mode can dominate that part in a cell.", "known_error": "These weren't themselves checked against measurements. In 356 oxide cells both constants were a median 2% above those of a method in VASP, whose static constant erred by about 25% against measured oxides. That one was 1.6 to 1.8 times too high for five of nine films with much La or Zr, and only 0.4 to 0.6 of the four highest measured constants, those of Nb₂O₅, SrTa₂O₆, LaLuO₃ and a bismuth borate.", "electronic_dielectric_constant": 4.49, "static_dielectric_constant": 20.2, "mean_born_charges_e": {"Ge": 3.83, "Hf": 5.02, "O": -2.47}}, "run_times": ["r²SCAN+rVV10 relaxation, perturbation theory with a field and Allen–Feldman sums in our DFT code (99 atoms): 808 s on 16 vCPUs (AMD EPYC)."]}